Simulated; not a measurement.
{"property": "hyperfine couplings of a paramagnetic defect, as ESR and ENDOR would see them", "host": "monoclinic ZrO₂", "formula": "ZrO2", "defect": "Ti on a site of Zr next to Y on a site of Zr", "symbol": "Ti_Zr–Y_Zr", "charge": 0, "spin_S": "1/2", "method": "Every coupling is calculated by DFT, and not measured, in the plane-wave PAW program VASP 6.6.1 (a patched build), with the tensors as in Szász, Hornos, Marsman and Gali (Phys. Rev. B 88, 075202). Each is under its method's name: the screened hybrid HSE06; DD-PBE0, an unscreened hybrid with a share of 1/ε∞ = 0.206 of exact exchange (with ε∞ from r²SCAN in our DFT code); the meta-GGA r²SCAN; or the GGA PBEsol. With less exact exchange a trapped carrier tends to spread further. The cell has 144 sites, on r²SCAN's lattice from our DFT code, with the Γ point alone, a cutoff of 400 eV and the PAW files O, Ti_sv, Y_sv and Zr_sv_GW. The starting structure and the spin came from an earlier search over sites, shapes and spins, in r²SCAN and HSE06 in our DFT code. HSE06 relaxed it at that spin, aiming at forces under 0.05 eV/Å. Each method was then made self-consistent at that one structure and spin, from HSE06's orbitals. The contact term includes VASP's perturbative term for the core's polarisation at O and Ti, which VASP finds with a GGA's potential in every method. It leaves out the frozen core's polarisation at Y and Zr. The calculation is scalar-relativistic, with no spin–orbit coupling, and so has no g shift and no orbital term. It has no vibrations either. Nuclear spins, moments and abundances are from EasySpin's table, after Stone (IAEA INDC(NDS)-0658 and 0650).", "lab_check": "For nuclei other than transition-metal guests' own, the method passed its check against 73 measured couplings of 45 centres: HSE06's median error in a coupling's size was 7%, with 65 within 30%. DD-PBE0's was 7%, r²SCAN's 10% and PBEsol's 19%. HSE06's median error in 16 measured quadrupole couplings' sizes was 8%, and 58 of 71 centres had the point group of their source's model. Signs weren't checked, and many of the measured values were read from abstracts or from others' tables. Another 8 measured centres have no finished calculation.", "known_error": "In tests in HSE06 on a few centres, the largest coupling of the atom with the most spin changed by up to 7% in a cell twice as large (5 centres, in SiC, AlN, Si₃N₄ and HfO₂), by up to 3% with a higher cutoff and finer grids (9 centres), and by under 1% when relaxed further (10). In the first two of those tests, weaker couplings changed by up to 11% and 6%. All of those were at the Γ point. For five more centres in smaller cells of InGaZnO₄, In₂O₃ and ZnO, three of them at a mean-value point, the higher cutoff and finer grids changed none by over 4%. In narrower gaps the spin reaches further, and the errors are larger: for Se⁺ in Si, in PBEsol, 512 sites on a mesh changed the nearest Si's coupling by about 20%, and a weaker one by over a factor of two. Each PAW file was tested on a few small radicals or free ions, against all-electron X2C in PySCF in the same functional, with the coupling's operator by our own code. Each isotope below has VASP's error in a for the worst test with s-like spin, and for the worst with pure p or d spin, whose a comes from polarisation alone, where there was such a test. Those errors are percentages of the all-electron HSE06 value, and a positive one lies on the side away from zero. With p or d spin, much of r²SCAN's and PBEsol's difference from HSE06 in a is this error in the core's treatment, so b and the atoms' spins compare the functionals more fairly. The field gradients weren't tested in that way. Quadrupole couplings of B, Zn, Ga, Ge and In may be somewhat off. Searching 61 defects again, with three times the random moves, found a lower state at 7 of their 183 stable charges (4%).", "definitions": "Couplings are for H = S·A·I, with the state's whole spin S, and include the sign of the isotope's magnetic moment. The isotropic part a is the contact term. The axial part b is half of the dipolar principal value of largest size, so an axial tensor has a + 2b along its axis and a − b across it. At g = 2, 28.0 MHz splits a line by 1 mT. Vzz is the electric field gradient's principal value of largest size, and η is |Vxx − Vyy|/|Vzz|. In the methods other than HSE06, b and Vzz are from the principal values whose axes lie nearest to HSE06's. An atom's spin is the net spin, in electrons, of all the space that is nearer to it than to any other atom, so a vacancy's is shared among its neighbours. The parts by angular momentum are those within its PAW sphere, which misses much of a diffuse orbital and can take in some of a neighbour's. Places are in Å from the defect's middle. They and the axes are in the Cartesian frame of the primitive cell below. A small v is a vacancy.", "notes": ["The search met a lower state, at this charge or another, in which the host had rearranged further or another defect had formed. That state wasn't taken as a start.", "A small a of Zr is rough, and wasn't used in finding the point group. The couplings were calculated with VASP's fine grid doubled. "], "structure_in_HSE06": {"in_words": "One Ti lies on a 7-fold site of Zr, with 6 O at 1.85 to 2.14 Å. One Y lies on a 7-fold site of Zr, with 7 O at 2.16 to 2.47 Å. Those two atoms are 3.88 Å apart.", "atoms_as_element_x_y_z_spin": ["Ti 1.37 1.34 -0.30 -0.02", "Y -1.37 -1.34 0.30 0.00", "O -0.19 2.31 -0.43 0.01", "O 0.72 -0.08 0.71 0.21", "O 0.69 0.55 -1.97 0.00", "O 2.16 2.49 1.22 0.02", "O 2.54 2.75 -1.34 0.00", "O 2.98 0.13 -1.03 0.01", "O -0.18 -2.96 -0.47 0.00", "O -2.15 0.17 -1.15 0.00", "O -0.61 -2.09 2.27 0.00", "O -3.02 -2.55 1.35 0.00", "O -2.59 0.22 1.57 0.00", "O -2.59 -2.48 -1.37 0.00", "O 2.81 -0.04 1.74 0.72"]}, "spin_on_all_atoms_by_element": {"HSE06": {"O": 1.05, "Ti": -0.02, "Y": 0.0, "Zr": -0.03}, "DD-PBE0": {"O": 1.04, "Ti": -0.02, "Y": 0.0, "Zr": -0.03}, "r²SCAN": {"O": 1.05, "Ti": -0.02, "Y": 0.0, "Zr": -0.03}, "PBEsol": {"O": 1.03, "Ti": -0.01, "Y": 0.01, "Zr": -0.02}}, "isotopes": {"⁸⁹Y": {"I": "1/2", "γ/2π_MHz/T": -2.095, "natural_abundance_percent": 100.0, "tests_on_radicals": {"with pure d spin": "none", "with s-like spin": {"all_electron_a_in_HSE06_MHz": -782, "VASP's_error_percent": {"HSE06": 3, "r²SCAN": 4, "PBEsol": 3}}, "VASP's_error_in_b_in_HSE06_percent": 8}}, "⁴⁷Ti": {"I": "5/2", "γ/2π_MHz/T": -2.404, "Q_barn": 0.302, "natural_abundance_percent": 7.44, "tests_on_radicals": {"with pure d spin": {"all_electron_a_in_HSE06_MHz": 54.8, "VASP's_error_percent": {"HSE06": 21, "r²SCAN": -7}}, "with s-like spin": {"all_electron_a_in_HSE06_MHz": -40.1, "VASP's_error_percent": {"HSE06": -18, "r²SCAN": 28, "PBEsol": -20}}, "VASP's_error_in_b_in_HSE06_percent": 6}}, "¹⁷O": {"I": "5/2", "γ/2π_MHz/T": -5.774, "Q_barn": -0.0256, "natural_abundance_percent": 0.038, "tests_on_radicals": {"with s-like spin": {"all_electron_a_in_HSE06_MHz": -275, "VASP's_error_percent": {"HSE06": 3, "r²SCAN": 15, "PBEsol": 6}}, "with pure p spin": {"all_electron_a_in_HSE06_MHz": -58.8, "VASP's_error_percent": {"HSE06": 5, "r²SCAN": 69, "PBEsol": 19}}, "VASP's_error_in_b_in_HSE06_percent": 2}}, "⁹¹Zr": {"I": "5/2", "γ/2π_MHz/T": -3.975, "Q_barn": -0.176, "natural_abundance_percent": 11.22, "tests_on_radicals": {"with pure d spin": {"all_electron_a_in_HSE06_MHz": 241, "VASP's_error_percent": {"HSE06": 16, "r²SCAN": 58}}, "with s-like spin": {"all_electron_a_in_HSE06_MHz": -255, "VASP's_error_percent": {"HSE06": -12, "r²SCAN": -9, "PBEsol": -10}}, "VASP's_error_in_b_in_HSE06_percent": 0}}}, "about_the_shells": "No symmetry was imposed on the runs. The approximate point group has those of the crystal's operations that keep the nearby atoms within 0.07 Å (0.2 Å in a flexible network, if its bonds match), and the main spins and their couplings within 15%, in HSE06 or on a mesh if one was run. Spins and tensors are averaged over it, since the supercell and its k-point often have less symmetry than the defect. Where they split like nuclei by more than that, the group found is too low. A shell is the nuclei of one element that lie about as far from the defect's middle and whose principal values match within about 5% of the largest, by symmetry or by chance. Its values are their mean, and its place, neighbours and axis are those of one of them. Only the defect's own atoms, those with the most spin and the most strongly coupled are given, and none that lies nearly as close to the defect's image in the next cell. The values are for one frozen structure, whose spin can be gathered on fewer atoms than ESR finds. A real centre that hops or tunnels between like distortions shows their average, and one on another of the host's sites may differ.", "approximate_point_group": "C1", "shells": [{"nucleus": "⁸⁹Y", "count": 1, "role": "the defect's own", "place_Å": "-1.37 -1.34 0.30", "from_the_nearest_atom_with_the_most_spin_Å": 4.61, "neighbours": "7 O at 2.16 to 2.47 Å", "spin_on_each_atom": {"HSE06": 0.004, "DD-PBE0": 0.004, "r²SCAN": 0.004, "PBEsol": 0.005}, "spin_in_its_sphere_in_HSE06": {"s": 0.001, "p": 0.004, "d": 0.002, "f": 0.001}, "isotropic_a_MHz": {"HSE06": -4.66, "DD-PBE0": -4.85, "r²SCAN": -5.44, "PBEsol": -4.32}, "axial_b_MHz": {"HSE06": -1.08, "DD-PBE0": -1.15, "r²SCAN": -1.33, "PBEsol": -1.43}, "principal_values_in_HSE06_MHz": [-6.83, -3.59, -3.56], "axis_of_b_in_HSE06": "0.82 0.54 0.16"}, {"nucleus": "⁴⁷Ti", "count": 1, "role": "the defect's own", "place_Å": "1.37 1.34 -0.30", "from_the_nearest_atom_with_the_most_spin_Å": 2.85, "neighbours": "6 O at 1.85 to 2.14 Å", "spin_on_each_atom": {"HSE06": -0.019, "DD-PBE0": -0.019, "r²SCAN": -0.018, "PBEsol": -0.014}, "spin_in_its_sphere_in_HSE06": {"s": -0.001, "p": -0.001, "d": -0.018}, "isotropic_a_MHz": {"HSE06": 1.09, "DD-PBE0": 0.96, "r²SCAN": 1.57, "PBEsol": 0.45}, "core's_part_of_a_in_HSE06_MHz": -0.98, "axial_b_MHz": {"HSE06": 0.07, "DD-PBE0": 0.07, "r²SCAN": 0.07, "PBEsol": 0.11}, "principal_values_in_HSE06_MHz": [1.22, 1.06, 0.98], "axis_of_b_in_HSE06": "0.99 -0.10 -0.07", "quadrupole_coupling_eQVzz/h_MHz": {"HSE06": -14.1, "DD-PBE0": -14.0, "r²SCAN": -14.2, "PBEsol": -14.0}, "η_in_HSE06": 0.86}, {"nucleus": "¹⁷O", "count": 1, "role": "the one with the most spin in HSE06", "place_Å": "2.81 -0.04 1.74", "neighbours": "3 Zr at 2.18 to 2.22 Å and 1 O at 2.33 Å", "spin_on_each_atom": {"HSE06": 0.717, "DD-PBE0": 0.695, "r²SCAN": 0.647, "PBEsol": 0.54}, "spin_in_its_sphere_in_HSE06": {"s": 0.012, "p": 0.601}, "isotropic_a_MHz": {"HSE06": -52.2, "DD-PBE0": -47.3, "r²SCAN": -88.0, "PBEsol": -28.7}, "core's_part_of_a_in_HSE06_MHz": 96.5, "axial_b_MHz": {"HSE06": -112, "DD-PBE0": -109, "r²SCAN": -102, "PBEsol": -83.2}, "principal_values_in_HSE06_MHz": [-276, 60.3, 59.7], "axis_of_b_in_HSE06": "0.70 -0.34 0.63", "quadrupole_coupling_eQVzz/h_MHz": {"HSE06": -11.8, "DD-PBE0": -11.4, "r²SCAN": -10.3, "PBEsol": -7.91}, "η_in_HSE06": 0.09}, {"nucleus": "¹⁷O", "count": 1, "place_Å": "0.72 -0.08 0.71", "from_the_nearest_atom_with_the_most_spin_Å": 2.33, "neighbours": "1 Ti at 1.86 Å, 1 Zr at 2.14 Å and 1 Y at 2.47 Å", "spin_on_each_atom": {"HSE06": 0.21, "DD-PBE0": 0.217, "r²SCAN": 0.22, "PBEsol": 0.226}, "spin_in_its_sphere_in_HSE06": {"s": 0.005, "p": 0.184}, "isotropic_a_MHz": {"HSE06": -30.9, "DD-PBE0": -28.6, "r²SCAN": -38.9, "PBEsol": -19.3}, "core's_part_of_a_in_HSE06_MHz": 30.1, "axial_b_MHz": {"HSE06": -34.3, "DD-PBE0": -35.2, "r²SCAN": -35.2, "PBEsol": -34.2}, "principal_values_in_HSE06_MHz": [-99.5, 4.07, 2.87], "axis_of_b_in_HSE06": "0.93 0.00 0.37", "quadrupole_coupling_eQVzz/h_MHz": {"HSE06": -3.25, "DD-PBE0": -3.37, "r²SCAN": -3.27, "PBEsol": -3.32}, "η_in_HSE06": 0.88}, {"nucleus": "¹⁷O", "count": 1, "place_Å": "4.48 -2.10 2.19", "from_the_nearest_atom_with_the_most_spin_Å": 2.7, "neighbours": "3 Zr at 2.05 to 2.17 Å", "spin_on_each_atom": {"HSE06": 0.035, "DD-PBE0": 0.037, "r²SCAN": 0.046, "PBEsol": 0.056}, "spin_in_its_sphere_in_HSE06": {"s": 0.001, "p": 0.031}, "isotropic_a_MHz": {"HSE06": -5.16, "DD-PBE0": -4.78, "r²SCAN": -7.13, "PBEsol": -3.32}, "core's_part_of_a_in_HSE06_MHz": 5.17, "axial_b_MHz": {"HSE06": -6.3, "DD-PBE0": -6.63, "r²SCAN": -7.82, "PBEsol": -8.77}, "principal_values_in_HSE06_MHz": [-17.8, 1.21, 1.07], "axis_of_b_in_HSE06": "-0.65 0.76 0.01", "quadrupole_coupling_eQVzz/h_MHz": {"HSE06": -0.53, "DD-PBE0": -0.5, "r²SCAN": -0.46, "PBEsol": -0.56}, "η_in_HSE06": 0.47}, {"nucleus": "¹⁷O", "count": 1, "place_Å": "4.98 0.51 3.25", "from_the_nearest_atom_with_the_most_spin_Å": 2.7, "neighbours": "3 Zr at 2.06 to 2.15 Å", "spin_on_each_atom": {"HSE06": 0.027, "DD-PBE0": 0.029, "r²SCAN": 0.035, "PBEsol": 0.043}, "spin_in_its_sphere_in_HSE06": {"s": 0.001, "p": 0.025}, "isotropic_a_MHz": {"HSE06": -5.08, "DD-PBE0": -4.72, "r²SCAN": -6.36, "PBEsol": -3.0}, "core's_part_of_a_in_HSE06_MHz": 4.01, "axial_b_MHz": {"HSE06": -5.02, "DD-PBE0": -5.26, "r²SCAN": -6.21, "PBEsol": -7.08}, "principal_values_in_HSE06_MHz": [-15.1, -0.15, 0.03], "axis_of_b_in_HSE06": "0.78 0.40 0.47", "quadrupole_coupling_eQVzz/h_MHz": {"HSE06": 0.63, "DD-PBE0": 0.6, "r²SCAN": 0.5, "PBEsol": 0.57}, "η_in_HSE06": 0.79}, {"nucleus": "¹⁷O", "count": 1, "place_Å": "2.16 2.49 1.22", "from_the_nearest_atom_with_the_most_spin_Å": 2.66, "neighbours": "1 Ti at 2.07 Å and 3 Zr at 2.19 to 2.48 Å", "spin_on_each_atom": {"HSE06": 0.023, "DD-PBE0": 0.024, "r²SCAN": 0.028, "PBEsol": 0.033}, "spin_in_its_sphere_in_HSE06": {"s": 0.001, "p": 0.021}, "isotropic_a_MHz": {"HSE06": -4.61, "DD-PBE0": -4.35, "r²SCAN": -5.6, "PBEsol": -3.7}, "core's_part_of_a_in_HSE06_MHz": 3.5, "axial_b_MHz": {"HSE06": -4.4, "DD-PBE0": -4.56, "r²SCAN": -5.11, "PBEsol": -5.37}, "principal_values_in_HSE06_MHz": [-13.4, -0.36, -0.05], "axis_of_b_in_HSE06": "-0.30 0.94 -0.19", "quadrupole_coupling_eQVzz/h_MHz": {"HSE06": -0.98, "DD-PBE0": -0.95, "r²SCAN": -0.88, "PBEsol": -0.79}, "η_in_HSE06": 0.82}, {"nucleus": "⁹¹Zr", "count": 1, "place_Å": "1.04 -0.99 2.62", "from_the_nearest_atom_with_the_most_spin_Å": 2.19, "neighbours": "7 O at 2.01 to 2.35 Å", "spin_on_each_atom": {"HSE06": -0.015, "DD-PBE0": -0.014, "r²SCAN": -0.014, "PBEsol": -0.011}, "spin_in_its_sphere_in_HSE06": {"s": -0.002, "p": -0.001, "d": -0.011}, "isotropic_a_MHz": {"HSE06": 11.9, "DD-PBE0": 10.9, "r²SCAN": 9.67, "PBEsol": 8.22}, "axial_b_MHz": {"HSE06": -0.72, "DD-PBE0": -0.7, "r²SCAN": -0.73, "PBEsol": -0.73}, "principal_values_in_HSE06_MHz": [12.8, 12.6, 10.5], "axis_of_b_in_HSE06": "-0.04 0.62 0.78", "quadrupole_coupling_eQVzz/h_MHz": {"HSE06": -36.9, "DD-PBE0": -37.0, "r²SCAN": -36.7, "PBEsol": -37.1}, "η_in_HSE06": 0.27}], "agreement_between_methods": {"about": "Each is against HSE06. The overlap is 1 − Σ|s − s′|/Σ(|s| + |s′|) over all atoms, and is 1 where their spins are the same. The counts and the mean are over the shells above that have a principal value of 5 MHz or more in HSE06, and the mean is of the changes' sizes, in the principal value whose axis lies nearest to that of HSE06's largest. DD-PBE0 has nearly HSE06's share of exact exchange in this host, so their agreement is little test.", "DD-PBE0": {"overlap_of_the_atoms'_spins": 0.98, "shells_with_the_same_sign_of_a": "7 of 7", "same_strongest_shell": true, "mean_change_in_the_largest_principal_value_percent": 3}, "r²SCAN": {"overlap_of_the_atoms'_spins": 0.93, "shells_with_the_same_sign_of_a": "7 of 7", "same_strongest_shell": true, "mean_change_in_the_largest_principal_value_percent": 17}, "PBEsol": {"overlap_of_the_atoms'_spins": 0.84, "shells_with_the_same_sign_of_a": "7 of 7", "same_strongest_shell": true, "mean_change_in_the_largest_principal_value_percent": 16}}, "host_crystal": {"space_group": "P2_1/c", "primitive_cell_Å": ["5.1534 0.0000 -0.0098", "0.0000 5.2249 0.0000", "-0.8617 0.0000 5.2606"], "supercell_matrix": [[-1, -2, -1], [1, -2, 1], [-2, 1, 1]], "nearest_image_Å": 12.5}, "run_times": ["a rough start in PBEsol or PBEsol+U, an HSE06 relaxation, and the couplings in HSE06 and then in the three other methods, in VASP (144 atoms): 9,334 s on 16 vCPUs (Intel Xeon)."]}